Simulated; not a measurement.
{"formula": "MnGa2Se2S2", "space_group": "C2", "property": "band gap", "method": {"name": "HSE06, without phonons or spin–orbit coupling", "program": "dft", "known_error": "In our tests on eight chalcogenides of divalent manganese, HSE06 missed the measured gap by 0.3 eV on average, and was about 1 eV too narrow in the one oxide."}, "notes": ["Whether the gap is direct is judged in the zone of the magnetic cell, which is twice as large as the crystal's primitive cell and folds its bands.", "Excitations within a partly filled d shell can absorb light far below this gap.", "The remaining notes are on the crystal's structure and ground state.", "r²SCAN can choose the wrong magnetic order, or give one to a crystal that really has none."], "values": {"band_gap_eV": 3.12, "gap_type": "direct", "least_direct_gap_eV": 3.12}, "structure": {"cell": {"a": 7.829, "b": 10.535, "c": 5.525, "beta": 133.8}, "sites": [["Mn", "2a", 0, 0, 0], ["Ga", "2a", 0, 0.5078, 0], ["Ga", "2b", 0, 0.2632, 0.5], ["Se", "4c", 0.232, 0.6437, 0.4867], ["S", "4c", 0.2311, 0.3793, 0.9875]], "relaxed_in": "r²SCAN", "starting_structure": "a calculated one from the Open Quantum Materials Database"}, "ground_state": {"method": "r²SCAN", "program": "dft", "energy_above_hull_meV_per_atom": 4, "band_gap_eV": 2.37, "magnetic_order": "antiferromagnetic"}, "run_times": {"this_property": ["HSE06 single point with band energies (14 atoms, 24 k-points, bands at 6 k-points, spin-polarised): 61 s on 16 vCPUs (AMD EPYC)."]}}